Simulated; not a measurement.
{"formula": "ScMnSb2", "space_group": "P4/nmm", "property": "magnetic moments under pressure", "method": {"name": "r²SCAN, from cells of slightly less and more volume with the shape and atoms relaxed, at 0 K", "program": "dft", "known_error": "In our tests of r²SCAN on three strongly magnetic metals, the net moment's fall with pressure was within 12% of the measured one in two of them, but three times too small in YFe₂, and in 29 crystals whose d ln m/d ln V was 1 or more, another meta-GGA found no magnetic order in half, and typically differed by a factor of two in the rest."}, "notes": ["The values leave out spin–orbit coupling.", "The remaining notes are on the crystal's structure and ground state.", "r²SCAN can give a metal moments that are too large, or that the real one lacks, and can choose the wrong order."], "caution": "The crystal's structure or ground state is in some doubt; see the notes after the results.", "structure": {"origin_choice": 2, "cell": {"a": 4.19, "c": 10.203}, "sites": [["Sc", "2c", 0.25, 0.25, 0.2742], ["Mn", "2a", 0.75, 0.25, 0], ["Sb", "2b", 0.75, 0.25, 0.5], ["Sb", "2c", 0.25, 0.25, 0.8181]], "relaxed_in": "r²SCAN", "starting_structure": "a calculated one from the Alexandria database"}, "values": {"log_moment_slope_with_log_volume": 0.42, "hydrostatic_bulk_modulus_GPa": 66.2}, "ground_state": {"method": "r²SCAN", "program": "dft", "energy_above_hull_meV_per_atom": 119, "magnetic_order": "antiferromagnetic", "kind_of_order_is_decided_in_this_method": false}, "notes_on_the_results": {"notes": ["With 2% less and more volume (steps of 0.02 in ln V), and the shape and atoms relaxed, in the same magnetic order, the pressure changes by +1.37 and −1.28 GPa, which is a bulk modulus of 66.2 GPa. Each 1% of volume changes a by 0.28% and c by 0.45%.", "The integral of the spin density's size, which is 1.15 μB per atom, changes by −0.90% when squeezed and by +0.79% when stretched, so d ln m/d ln V is 0.42.", "The remaining notes are on the crystal's structure and ground state.", "The magnetic order is undecided, since the lowest states are too close to rank with confidence."]}, "run_times": {"this_property": ["r²SCAN relaxation in a fixed cell, 7 runs (16 atoms, 288 k-points, spin-polarised): from 38 s (3 steps) to 2.3 min (4 steps) on 16 vCPUs (Intel Xeon), summing to 7.3 min."]}}